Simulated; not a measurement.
{"formula": "EuMoO4F", "space_group": "P2_1/c", "property": "surface energy and band edges", "of": {"face": "(0 1 0)", "termination": "O, with O at 1.45 Å beneath it as cut"}, "method": {"name": "r²SCAN on a slab, with HSE06 for the band edges that are marked so", "program": "dft", "known_error": "Magnets with a gap are untested, and on ten faces of other crystals ionisation energies were on average 0.8 eV too low in r²SCAN and 0.4 eV off in HSE06, and up to 1.7 and 1.1 too low."}, "notes": ["The slab was started in the crystal's magnetic order, and no other was tried at the face.", "Its f electrons can settle in other orbitals than the crystal's, which isn't checked directly. In our tests that moved a metal's surface energy by about 0.1 J/m², and made an oxide's far too high.", "The moments are sizes, for each element's outermost atoms, however deep those lie. Each is within a sphere whose radius is about 0.4 of its atom's shortest bond, so a change in that bond at the face changes the value by that alone.", "The cut isn't flat, but goes round some atoms.", "The cut breaks 6.1 Eu–O (2.34 Å) bonds per nm², for the two new faces together.", "The slab's atoms weren't shaken in DFT, so any distortion that orders the orbitals at the face may have been missed. In our tests with a U on six faces whose ions have a choice of orbitals, shaking lowered two surface energies, by 12 and 23%.", "The slab is bare and stoichiometric. A learned potential (PET-OMat) chose its cut and starting positions, from which r²SCAN relaxed it, with its middle held. A reconstruction may have been missed.", "The remaining notes are on the crystal's structure and ground state.", "r²SCAN puts Eu's filled 4f levels too high, which narrows the gap of a compound of divalent Eu or closes it, and its volume can be 5% too small. It also binds trivalent Eu too weakly, by about 0.6 eV for each Eu atom beyond its usual error, in our test against measurement.", "Beside the open 4f shell of trivalent Ce, Eu or Yb, the gap in r²SCAN usually opens at the 4f levels, and was 4 to 8 times too narrow in our tests on five oxides.", "r²SCAN can choose the wrong magnetic order, or give one to a crystal that really has none."], "caution": "The crystal's structure or ground state is in some doubt; see the notes after the results.", "values": {"surface_energy_J_per_m2": 0.46, "ionisation_energy_eV": 8.88, "electron_affinity_eV": 8.1, "ionisation_energy_hse06_eV": 9.89, "electron_affinity_hse06_eV": 6.3, "gap_at_face_eV": 0.78, "tensile_surface_stress_averaged_over_directions_N_per_m": 0.5, "outer_atoms_move_out_from_slab_middle_A": {"O": -0.09}, "moment_within_spheres_of_topmost_atoms_μB": {"Eu": 5.93}, "their_moment_within_spheres_in_the_crystal_μB": {"Eu": 5.91}}, "structure": {"cell": {"a": 5.287, "b": 12.452, "c": 6.737, "beta": 112.89}, "sites": [["Eu", "4e", 0.1373, 0.0541, 0.2982], ["Mo", "4e", 0.424, 0.1423, 0.8699], ["O", "4e", 0.2039, 0.0636, 0.9638], ["O", "4e", 0.2673, 0.6558, 0.411], ["O", "4e", 0.3047, 0.2275, 0.2896], ["O", "4e", 0.4969, 0.071, 0.6648], ["F", "4e", 0.0387, 0.5985, 0.9554]], "relaxed_in": "r²SCAN", "starting_structure": "a calculated one from the Materials Project", "slab": {"atoms": 56, "thickness_A": 24.9, "surface_cell": {"a": 5.29, "b": 6.75, "gamma": 66.7}}}, "ground_state": {"method": "r²SCAN", "program": "dft", "energy_above_hull_meV_per_atom": 0, "magnetic_order": "ferromagnetic", "kind_of_order_is_decided_in_this_method": false}, "notes_on_the_results": {"notes": ["The remaining notes are on the crystal's structure and ground state.", "Its Eu has a moment of about 6 μB, which marks it as trivalent, or nearly so. The real trivalent ion has no moment in its ground state, since its orbital moment, which is left out here, cancels its spin. r²SCAN also puts its one empty majority-spin 4f level at or just above the Fermi level, which closes any real gap or makes it far too narrow.", "The magnetic order is undecided, since the lowest states are too close to rank with confidence.", "The gap depends on the order: in r²SCAN and on the same k-points, another state, with opposed spins and no net moment, has a gap that is 0.09 eV wider."]}, "run_times": {"this_property": ["The learned potential PET-OMat, first guess at the structure, which DFT may not use (28 atoms): 12 s on 4 vCPUs (Intel Xeon).", "The learned potential PET-OMat, screening and relaxations of candidate slabs, 5 runs: from 2.3 min (at most 96 atoms, 1 face) to 14 min (at most 96 atoms, 11 faces) on 16 vCPUs (AMD EPYC), summing to 28 min.", "r²SCAN relaxation in a fixed cell, 6 runs (spin-polarised, cell with vacuum): from 67 s (28 atoms, 20 k-points, 6 steps) to 7.7 min (140 atoms, 8 k-points, 7 steps) on 16 vCPUs (Intel Xeon), summing to 26 min.", "r²SCAN single point, 12 runs (spin-polarised): from 36 s (28 atoms, 12 k-points, cell with vacuum) to 6.6 min (140 atoms, 15 k-points, cell with vacuum) on 16 vCPUs (Intel Xeon), summing to 32 min.", "r²SCAN single point with band energies, 4 runs (spin-polarised): from 22 s (28 atoms, 48 k-points, bands at 1 k-point) to 25 min (140 atoms, 15 k-points, bands at 14 k-points, cell with vacuum) on 16 vCPUs (Intel Xeon), summing to 38 min.", "r²SCAN single point with band energies (28 atoms, 18 k-points, bands at 1 k-point, spin-polarised): 42 s on 4 vCPUs (Intel Xeon).", "HSE06 single point with band energies (28 atoms, 18 k-points, bands at 4 k-points, spin-polarised): 2.2 min on 16 vCPUs (Intel Xeon).", "HSE06 single point, 3 runs (spin-polarised, cell with vacuum): from 3.7 min (28 atoms, 12 k-points) to 30 min (84 atoms, 6 k-points) on 16 vCPUs (Intel Xeon), summing to 50 min.", "Together these used 47 vCPU-hours.", "These runs were for 3 cuts of its faces together."]}}